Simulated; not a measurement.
{"formula": "AgCd2InSe4", "space_group": "I-42m", "property": "Seebeck coefficient against doping and temperature", "of": {"carriers": "electrons"}, "method": {"name": "Boltzmann equation at a constant relaxation time, on HSE06's bands with spin–orbit coupling, as our own script fitted them to its levels and r²SCAN's", "program": "The DFT code and BoltzTraP2 26.3.1", "known_error": "In our tests on 16 doped crystals with gaps under 1 eV in r²SCAN, it missed 66 measured coefficients by 20 μV/K in the median, and nine in ten by under 70."}, "notes": ["BoltzTraP2 interpolated the bands from 109 k-points that symmetry leaves distinct, and misses further points near the edges by about 1 meV.", "Each mass is that of one parabolic band with as many electrons and the same conductivity or Seebeck coefficient.", "The values without an axis are for grains of all orientations side by side.", "While one sign of carrier conducts, the coefficient depends on how the relaxation time changes with energy, and not on its length. The second set of values has scattering in proportion to the density of states, which in doped crystals missed measurements by more, nearly always falling short, and sometimes had the wrong sign.", "The highest power factor is sought among the dopings of 10¹⁷ to 10²¹ per cm³ that give the coefficient the carriers' own sign, and leave the Fermi level within 0.5 eV of the gap.", "Doping only moves the Fermi level in the static crystal's bands, which is crude at 10²¹ per cm³. Phonon drag and polarons are left out, and whether the crystal can be so doped or so heated isn't calculated.", "The remaining notes are on the crystal's structure and ground state.", "r²SCAN+rVV10 puts Cu's and Ag's filled d levels too high, so such a compound's gap is typically 0.6 to 1.1 eV too narrow, and can close."], "caution": "Some of these results are doubtful; see the notes after them.", "values": {"net_doping_per_cm3": [1e+18, 1e+19, 1e+20, 1e+21], "seebeck_coefficient_microvolt_per_K": {"300 K": [-212, -71, null, null], "600 K": [-303, -131, null, null], "900 K": [-360, -178, -62, null]}, "seebeck_coefficient_with_scattering_by_density_of_states_microvolt_per_K": {"300 K": [-162, -38, null, null], "600 K": [-244, -80, null, null], "900 K": [-296, -117, -14, null]}, "seebeck_coefficient_by_axis_microvolt_per_K": {"a": {"300 K": [-212, -72, null, null], "600 K": [-303, -131, null, null], "900 K": [-360, -178, -62, null]}, "c": {"300 K": [-212, -71, null, null], "600 K": [-302, -131, null, null], "900 K": [-359, -177, -62, null]}}, "conductivity_over_relaxation_time_1e18_per_ohm_m_s": {"300 K": [0.24, 2.1, null, null], "600 K": [0.22, 2.0, null, null], "900 K": [0.2, 1.9, 13, null]}, "conductivity_over_relaxation_time_by_axis_1e18_per_ohm_m_s": {"a": {"300 K": [0.24, 2.1, null, null], "600 K": [0.22, 2.0, null, null], "900 K": [0.2, 1.9, 13, null]}, "c": {"300 K": [0.25, 2.2, null, null], "600 K": [0.23, 2.1, null, null], "900 K": [0.21, 1.9, 13, null]}}, "undoped_seebeck_coefficient_microvolt_per_K": {"600 K": -719, "900 K": -476}, "undoped_seebeck_coefficient_with_scattering_by_density_of_states_microvolt_per_K": {"600 K": -950, "900 K": -628}, "undoped_seebeck_coefficient_by_axis_microvolt_per_K": {"a": {"600 K": -726, "900 K": -479}, "c": {"600 K": -704, "900 K": -469}}, "undoped_conductivity_over_relaxation_time_1e18_per_ohm_m_s": {"600 K": 5.7e-05, "900 K": 0.0044}, "undoped_conductivity_over_relaxation_time_by_axis_1e18_per_ohm_m_s": {"a": {"600 K": 5.6e-05, "900 K": 0.0044}, "c": {"600 K": 5.9e-05, "900 K": 0.0045}}, "undoped_carriers_of_each_sign_per_cm3": {"600 K": 220000000000000.0, "900 K": 1.9e+16}, "fermi_level_above_the_conduction_band_bottom_eV": {"300 K": [0.01, 0.14, null, null], "600 K": [-0.04, 0.12, null, null], "900 K": [-0.13, 0.09, 0.5, null]}, "conductivity_mass_in_electron_masses": {"300 K": [0.12, 0.13, null, null], "600 K": [0.13, 0.14, null, null], "900 K": [0.14, 0.15, 0.21, null]}, "seebeck_mass_in_electron_masses": {"300 K": [0.11, 0.11, null, null], "600 K": [0.11, 0.12, null, null], "900 K": [0.12, 0.12, 0.15, null]}, "highest_power_factor_over_relaxation_time_1e10_W_per_m_K2_s": {"300 K": 1.3, "600 K": 3.5, "900 K": 6.3}, "doping_at_that_power_factor_per_cm3": {"300 K": 3e+18, "600 K": 9e+18, "900 K": 2e+19}, "seebeck_coefficient_at_that_power_factor_microvolt_per_K": {"300 K": -131, "600 K": -136, "900 K": -135}, "gap_of_these_bands_eV": 1.13}, "structure": {"cell": {"a": 6.115, "c": 11.978}, "sites": [["Ag", "2a", 0, 0, 0], ["Cd", "4d", 0, 0.5, 0.25], ["In", "2b", 0, 0, 0.5], ["Se", "8i", 0.2468, 0.2468, 0.3769]], "relaxed_in": "r²SCAN+rVV10", "starting_structure": "a calculated one from the Alexandria database"}, "ground_state": {"method": "r²SCAN+rVV10", "program": "dft", "energy_above_hull_meV_per_atom": 1, "magnetic_order": "none"}, "notes_on_the_results": {"notes": ["The bands are r²SCAN's, corrected by a fit to HSE06's own levels at 35 k-points. Near the edges the fit misses a point that is left out of it by about 2 meV, on average.", "The bands have a gap of 1.13 eV, against a gap of 0.63 eV in r²SCAN with spin–orbit coupling.", "Within 0.3 eV of their bottom, the conduction bands have minima at Γ (one valley).", "The undoped values hang on the gap, and the coefficient above all on the assumption that electrons and holes have the same relaxation time. At 600 and 900 K they hold only for a perfect crystal, since a real one's defects can outnumber so few carriers. At 600 K the coefficient can be tens of μV/K off, since the sums count no state over 18 kT from the Fermi level. At 300 K the gap is too wide for the sums to give them.", "A null Seebeck coefficient at one doping is where the Fermi level would lie over 0.5 eV beyond the gap, which wasn't calculated."]}, "run_times": {"this_property": ["r²SCAN single point, 2 runs (8 atoms): 6 s (75 k-points) and 12 s (200 k-points) on 4 vCPUs (Intel Xeon 6975P-C).", "r²SCAN single point with band energies, 2 runs (8 atoms, 5×5×5 k-mesh): 9 s (bands at 3 k-points) and 14 s (bands at 70 k-points) on 4 vCPUs.", "r²SCAN+SOC single point with band energies, 4 runs (8 atoms, 75 k-points): from 16 s (bands at 16 k-points) to 29 s (bands at 56 k-points) on 16 vCPUs (AMD EPYC), summing to 88 s.", "r²SCAN+SOC single point with band energies, 2 runs (8 atoms, 75 k-points): 25 s (bands at 3 k-points) and 29 s (bands at 5 k-points) on 4 vCPUs (AMD EPYC).", "Gaussian-process model of a hybrid's correction to the bands, 3 runs: 1 s each on 4 vCPUs (AMD EPYC), summing to 3 s.", "HSE06+SOC single point with band energies, 2 runs (8 atoms, 16 k-points, light settings): 3.8 min (bands at 12 k-points) and 4.8 min (bands at 18 k-points) on 16 vCPUs (AMD EPYC).", "BoltzTraP2, band interpolation and Boltzmann transport (8 atoms, 10 bands, 109 irreducible k-points): 5 s on 4 vCPUs (AMD EPYC).", "BoltzTraP2, band interpolation and search for valleys (8 atoms, 10 bands, 109 irreducible k-points): 6 s on 4 vCPUs (AMD EPYC).", "Together these used 2.8 vCPU-hours."]}}